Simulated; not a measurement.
{"formula": "Cu2AuPS4", "space_group": "I-42m", "property": "band gap under pressure", "method": {"name": "r²SCAN, from cells of slightly less and more volume with the shape and atoms relaxed, at 0 K", "program": "dft", "known_error": "In our tests of r²SCAN on nine mostly stiff crystals without moments, the gap's dE/d ln V was on average 1.0 eV from the measured one and its dE/dP 7 meV per GPa, though a soft crystal's error per GPa can be many times that."}, "notes": ["The slopes leave out spin–orbit coupling, which can change them.", "The remaining notes are on the crystal's structure and ground state.", "r²SCAN puts Cu's and Ag's filled d levels too high, so such a compound's gap is typically 0.6 to 1.1 eV too narrow, and can close."], "caution": "Some of these results are doubtful; see the notes after them.", "structure": {"cell": {"a": 5.42, "c": 9.953}, "sites": [["Cu", "4d", 0, 0.5, 0.25], ["Au", "2a", 0, 0, 0], ["P", "2b", 0, 0, 0.5], ["S", "8i", 0.2173, 0.2173, 0.3738]], "relaxed_in": "r²SCAN", "starting_structure": "a calculated one from the Alexandria database"}, "values": {"gap_slope_with_pressure_meV_per_GPa": 47.8, "gap_slope_with_log_volume_eV": -4.06, "least_direct_gap_slope_with_log_volume_eV": -3.81, "hydrostatic_bulk_modulus_GPa": 84.8}, "ground_state": {"method": "r²SCAN", "program": "dft", "energy_above_hull_meV_per_atom": 59, "band_gap_eV": 1.07, "band_gap_with_spin_orbit_eV": 1.03, "magnetic_order": "none"}, "notes_on_the_results": {"notes": ["With 2% less and more volume (steps of 0.02 in ln V), and the shape and atoms relaxed, the pressure changes by +1.78 and −1.61 GPa, which is a bulk modulus of 84.8 GPa. Each 1% of volume changes a by 0.30% and c by 0.41%.", "The r²SCAN gap changes by +82 meV when squeezed and by −80 meV when stretched, so dE/d ln V is −4.06 eV and dE/dP is 47.8 meV per GPa.", "The least direct gap changes by +77 meV when squeezed and by −75 meV when stretched, so its dE/d ln V is −3.81 eV and its dE/dP is 44.8 meV per GPa.", "A small strain leads to a lower energy, so the structure may be unstable, and these results are for it with its symmetry kept."]}, "run_times": {"this_property": ["r²SCAN relaxation in a fixed cell, 5 runs (8 atoms, 245 k-points): from 14 s (1 step) to 26 s (3 steps) on 4 vCPUs (Intel Xeon), summing to 1.7 min.", "r²SCAN single point with band energies, 3 runs (8 atoms, 75 k-points, bands at 42 k-points): 15 to 17 s each on 4 vCPUs (Intel Xeon), summing to 49 s.", "Together these used 10 vCPU-minutes."]}}